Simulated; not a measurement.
{"formula": "Y3ZrCu4", "space_group": "P4/mmm", "property": "plasma frequency and Fermi velocity", "method": {"name": "r²SCAN", "program": "The DFT code and BoltzTraP2 26.3.1", "known_error": "In our tests on 28 metals, its plasma frequencies missed the measured ones by 13% in the median and were mostly too high, most of all in the magnets Fe and FeSn, at 1.7 and 2.6 times the measured."}, "notes": ["BoltzTraP2 interpolated the bands from 144 irreducible k-points. The sums over the Fermi surface are at 300 K, without spin–orbit coupling. The plasma frequency is Drude's, unscreened. All electrons are taken to have one mean free path λ, which isn't calculated. Correlations that make electrons heavier are left out.", "These are the figures of the magnetic order that is given, and can change much with that order."], "caution": "The crystal's structure or ground state is in some doubt; see the notes after the results.", "structure": {"cell": {"a": 3.407, "c": 13.689}, "sites": [["Y", "1a", 0, 0, 0], ["Y", "2g", 0, 0, 0.2558], ["Zr", "1b", 0, 0, 0.5], ["Cu", "2h", 0.5, 0.5, 0.1259], ["Cu", "2h", 0.5, 0.5, 0.3967]], "relaxed_in": "r²SCAN", "starting_structure": "a calculated one from the Alexandria database"}, "values": {"plasma_frequency_eV": 3.97, "rms_fermi_velocity_1e5_m_per_s": 4.89, "resistivity_times_mean_free_path_1e-16_ohm_m2": 15.9, "lowest_plasma_frequency_eV": 2.64, "highest_plasma_frequency_eV": 4.49, "resistivity_times_mean_free_path_along_best_axis_1e-16_ohm_m2": 12.3, "resistivity_times_mean_free_path_along_worst_axis_1e-16_ohm_m2": 38.3, "spin_polarisation_of_current_percent": -16}, "ground_state": {"method": "r²SCAN", "program": "dft", "energy_above_hull_meV_per_atom": 41, "magnetic_order": "ferromagnetic", "kind_of_order_is_decided_in_this_method": false}, "notes_on_the_results": {"notes": ["The plasma frequency is 4.49 eV in the ab plane and 2.64 along c, with a root mean square of 3.97.", "The resistivity times λ is 12.3 × 10⁻¹⁶ Ω m² in the ab plane and 38.3 along c, with a harmonic mean of 15.9.", "The mean plasma frequency is 2.58 eV for the majority spin and 3.02 eV for the minority spin, which add in squares. In these sums the two spins have 0.25 and 0.25 states per eV and atom, with root-mean-square velocities of 4.47 and 5.28 × 10⁵ m/s. With one relaxation time, the current's spin polarisation is 16%, in favour of the minority spin.", "The remaining notes are on the crystal's structure and ground state.", "The magnetic order is undecided, since the lowest states are too close to rank with confidence. DFT often gives a metal weak moments that the real one lacks, so this one's may not be real."]}, "run_times": {"this_property": ["r²SCAN single point with band energies, 3 runs (8 atoms, 576 k-points, spin-polarised): from 17 s (bands at 63 k-points) to 26 s (bands at 320 k-points) on 16 vCPUs (AMD EPYC), summing to 63 s.", "BoltzTraP2, band interpolation and Boltzmann transport, 2 runs (8 atoms, 14 bands): 7 s (63 irreducible k-points) and 7 s (144 irreducible k-points) on 4 vCPUs (AMD EPYC).", "Together these used 18 vCPU-minutes."]}}